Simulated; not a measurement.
{"formula": "LaOTeS2", "space_group": "P4/nmm", "property": "relaxed structure and formation energy", "method": {"name": "r²SCAN", "program": "dft", "known_error": "On layered and molecular crystals in our tests, it missed measured formation enthalpies by 0.09 eV per atom on average, and without dispersion forces made volumes 4% too large. Its competing phases and elements may have used any of our builds. Put on one zero, their energies agreed within 0.13 meV per atom in nine of ten, but about one magnetic run in fifty ended in another state."}, "notes": ["A learned potential took the relaxation's first steps, and DFT finished it. No distortion of lower symmetry was looked for, except any that an order of spins or orbitals brings, so the crystal may be unstable against one.", "The values with spin–orbit coupling rest on a further run, with no atom moved. All the others leave it out.", "The hull is built from a list of measured and predicted phases of these elements, in the same method. Most of those were relaxed by a learned potential and then loosely by DFT, which in a few left the potential's cell as it was.", "The states at the Fermi level are averaged over about 0.1 eV.", "A label such as S1 counts that element's sites, in the structure's order.", "Our list of phases has no other structure of this formula, so none was compared."], "structure": {"origin_choice": 2, "cell": {"a": 4.046, "c": 13.378}, "sites": [["La", "2c", 0.25, 0.25, 0.0941], ["O", "2a", 0.75, 0.25, 0], ["Te", "2c", 0.25, 0.25, 0.6247], ["S", "2c", 0.25, 0.25, 0.3841], ["S", "2c", 0.25, 0.25, 0.8029]], "relaxed_in": "r²SCAN", "before_relaxation": {"source": "a calculated one from the Alexandria database", "space_group": "P4/nmm", "origin_choice": 2, "cell": {"a": 4.055, "c": 13.425}, "sites": [["La", "2c", 0.25, 0.25, 0.0938], ["O", "2a", 0.75, 0.25, 0], ["Te", "2c", 0.25, 0.25, 0.6222], ["S", "2c", 0.25, 0.25, 0.3879], ["S", "2c", 0.25, 0.25, 0.802]]}}, "values": {"formation_energy_eV_per_atom": -1.718, "energy_above_hull_meV_per_atom": 30, "cohesive_energy_eV_per_atom": 4.71, "band_gap_eV": 0.0, "states_at_fermi_level_per_eV_per_atom": 0.15, "unenhanced_sommerfeld_coefficient_mJ_per_K2_per_mol_of_atoms": 0.36, "density_g_per_cm3": 5.26, "volume_Å3_per_atom": 21.9, "magnetic_order": "none", "formation_energy_with_spin_orbit_eV_per_atom": -1.716, "band_gap_with_spin_orbit_eV": 0.0, "states_at_fermi_level_with_spin_orbit_per_eV_per_atom": 0.15, "dimensions_of_bonding": 2, "is_polar": false, "nearest_neighbours_Å": {"La–O": 2.38, "Te–S": 2.38}, "neighbours": {"La": "4 O at 2.38 Å, 6 S (4 at 3.18, 1 at 3.88 and 1 at 3.90 Å) and 4 La at 3.81 Å", "O": "4 La at 2.38 Å", "Te": "5 S (1 at 2.38 and 4 at 2.86 Å) [TeS₅ square pyramid]", "S1": "4 Te at 2.86 Å and 1 La at 3.88 Å", "S2": "1 Te at 2.38 Å and 4 La at 3.18 Å"}, "lowest_mixture_of_other_formulas": [{"formula": "LaS2", "space_group": "Pnma", "share_of_atoms": 0.4, "formation_energy_eV_per_atom": -2.15, "structure_is_from": "the Materials Project"}, {"formula": "La2O2(SO4)", "space_group": "C2/c", "share_of_atoms": 0.3, "formation_energy_eV_per_atom": -2.959, "structure_is_from": "the Materials Project"}, {"formula": "Te", "share_of_atoms": 0.2}, {"formula": "S", "share_of_atoms": 0.1}], "energy_above_that_mixture_meV_per_atom": 30}, "notes_on_the_results": {"notes": ["Through its 4 O and 6 S, La shares faces with 8 La, edges with 4 Te, and corners with 4 La and 1 Te. Through its 5 S, Te shares edges with 4 La and 4 Te, and corners with 1 La and 4 Te (Te–S–Te 175°).", "The strongest bonds, judged by their lengths, form layers, and the shortest contact between those is Te–S at 3.22 Å.", "The formation energy is relative to double hcp La, O₂ molecules, trigonal Te and orthorhombic S₈.", "No lower state came from starting with parallel spins."]}, "run_times": {"relaxation_and_ground_state": ["The learned potential PET-MAD, first guess at the structure, which DFT may not use (10 atoms): 14 s on 4 vCPUs (AMD EPYC).", "r²SCAN single point, 4 runs (10 atoms): from 10 s (144 k-points, light settings) to 15 s (144 k-points, spin-polarised, light settings) on 4 vCPUs (AMD EPYC), summing to 52 s.", "r²SCAN relaxation, 2 runs (10 atoms): 11 s (243 k-points, 7 steps) and 13 s (392 k-points, 6 steps) on 16 vCPUs (AMD EPYC).", "r²SCAN single point with band energies (10 atoms, 196 k-points, bands at 123 k-points): 9 s on 16 vCPUs (AMD EPYC).", "r²SCAN single point with density of states (10 atoms, 147 k-points, 1,176-point k-mesh for the density of states): 10 s on 16 vCPUs (AMD EPYC).", "r²SCAN+SOC single point with density of states (10 atoms, 147 k-points, 1,176-point k-mesh for the density of states): 23 s on 16 vCPUs (AMD EPYC).", "Together these used 22 vCPU-minutes."]}}